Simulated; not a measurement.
{"formula": "Tl2Te3", "space_group": "Cc", "property": "the gap in a hybrid that is tuned to an exact condition in this crystal", "method": {"name": "an optimally tuned hybrid, starting from the crystal as relaxed in r²SCAN+rVV10", "program": "Our DFT code; Quantum ESPRESSO 7.5 and the patched development version 8.0dev_s227 for the tuning; Wannier90 4.0.3", "run_in": "an optimally tuned hybrid", "in_general": "It is a PBE-based variant of Wing et al.'s hybrid (arXiv:2012.03278). Exact exchange has a share 1/ε∞ at long range. At short range it is tuned until removing an electron from a valence Wannier function costs its level's depth. Elements beyond Ni bring spin–orbit coupling. On 16 simple solids' measured cells, ours missed measured gaps by 0.13 eV on average, 0.4 at worst, allowing for omitted zero-point motion. Quantum ESPRESSO gives the energies, Wannier90 the function, pydefect the images' term and our DFT code the bands. Our own scripts find the share and the function's level and spread, and take spin–orbit coupling and off-mesh edges from a simpler hybrid."}, "notes": ["The crystal as relaxed in r²SCAN+rVV10 was calculated, with no atom moved, in a hybrid based on PBE whose share of exact exchange changes smoothly with the distance between electrons, from one value to another, and is half-way at 1.3 Å. That distance, set by a range parameter of 0.2 per bohr, is held fixed. Quantum ESPRESSO and Wannier90 tuned the share, and our DFT code gave the bands.", "The share at short range was tuned on a Wannier function of the topmost isolated valence bands (7 per formula unit), the one whose mean level was highest in a first trial. Its centre is at Te, and its spread is 5.77 Å².", "None of the solids behind this hybrid's stated error has an element beyond Ba, so its error here may be larger."], "caution": "Some of these results are doubtful; see the notes after them.", "structure": {"cell": {"a": 12.005, "b": 6.732, "c": 10.298, "beta": 123}, "sites": [["Tl", "4a", 0, 0.0127, 0], ["Tl", "4a", 0.0747, 0.4112, 0.7403], ["Te", "4a", 0.266, 0.2326, 0.5206], ["Te", "4a", 0.2852, 0.3537, 0.1375], ["Te", "4a", 0.3308, 0.0511, 0.8013]], "relaxed_in": "r²SCAN+rVV10", "starting_structure": "a calculated one from the Materials Project"}, "values": {"band_gap_by_the_optimally_tuned_hybrid_in_eV": null, "excess_of_the_least_direct_gap_over_the_band_gap_by_the_optimally_tuned_hybrid_in_eV": null, "tuned_share_of_exact_exchange_at_short_range_in_%": 19.6, "spread_of_the_Wannier_function_that_it's_tuned_on_in_Å²": 5.77}, "notes_on_the_results": {"notes": ["At long range the share is 5.5%, the inverse of the electronic permittivity, which by perturbation theory in r²SCAN is 18.2, the mean of the principal values 12.4, 19.2 and 23.1. One share is a rough description of screening that differs so much by direction.", "In exact theory, taking an electron out of the highest filled level costs just that level's depth. A solid's bands are too spread out to show whether a hybrid obeys this, so it is asked of the function. In a cell of 30 atoms, with 0.12 eV added for the hole's periodic images, taking the electron out cost 0.02 eV more than the depth at a share of 18%, and 0.03 eV less than the depth at a share of 22%. A straight line through those gives the tuned share, 19.6%. An error of a tenth in the images' term would move that by 1.1 points.", "Band gap in the tuned hybrid, without spin–orbit coupling: 0.66 eV, indirect, from a point near k = (0.42, 0, −0.56) to a point near k = (0, 0.44, 0). The least direct gap is 1.06 eV, at a point near k = (0.15, 0.54, −0.01). Here k is in the reciprocal axes of the conventional cell.", "The gap with the coupling isn't given. With the coupling, r²SCAN's gap is 0.35 eV, but it may be one between inverted bands, which this hybrid would misjudge. In an ordinary gap the coupling makes about the same change in r²SCAN and in the hybrid, and that couldn't be shown here."]}, "run_times": {"this_calculation": ["Our DFT code, r²SCAN DFPT permittivity and Born charges with their ground state (10 atoms, 60 k-points, 480-point k-mesh for the density and further k-points of its own for the field's response): 3.1 min on 16 vCPUs (AMD EPYC).", "pydefect, image-charge correction: 1 s on 4 vCPUs (Intel Xeon).", "Our DFT code, PBE-based global hybrid single point (10 atoms, 48 k-points): 93 s on 16 vCPUs (AMD EPYC).", "Our DFT code, PBE-based global hybrid single point with band energies (10 atoms, 48 k-points, bands at 12 k-points): 3.3 min on 16 vCPUs (AMD EPYC).", "Our DFT code, range-separated hybrid single point (10 atoms, 48 k-points): 2.1 min on 16 vCPUs (AMD EPYC).", "Our DFT code, r²SCAN+SOC single point with band energies (10 atoms, 32 k-points, with a search for the band edges over many further k-points): 20 s on 16 vCPUs (AMD EPYC)."]}}